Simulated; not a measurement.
{"formula": "KOs2O6", "space_group": "P-1", "property": "Mössbauer parameters", "of": {"nucleus": "189Os"}, "method": {"name": "r²SCAN", "program": "dft", "known_error": "These runs use the DFT code's usual PAW data, as the ground state did."}, "notes": ["The parameters are for atoms at rest. Velocities are for the γ ray of 36.2 keV. The coupling is eQVzz, for the ground level's tabulated quadrupole moment Q of +860 mb (Stone, IAEA, INDC(NDS)-0833, 2021). A site's number counts its element's sites in the structure's order.", "The hyperfine field rests on the calculated magnetic order, leaves out its orbital and dipolar parts, which can be as large, and isn't given as a value. It has hardly been tested at this nucleus, and may be several times off.", "The isomer shift is against a source of ¹⁸⁹Ir, from the density at the nucleus by a straight line that is fitted to the measured shifts of 5 sites. So few sites, none of them in an alloy, make the known error itself unsure, and three of them are complex ions, which we calculated in salts of our own choice. We haven't compared this nucleus's calculated couplings with measured ones.", "Spin–orbit coupling is left out, which can move the gradients at and beside Os. In our tests it moved some heavy elements' by next to nothing, and Bi's in Bi₂Se₃ by over half.", "The gradients are those of the magnetic state, whose order, uneven filling of the orbitals or slight distortion can give a site a gradient or an asymmetry that the structure's symmetry forbids.", "The gradient at Os depends on how its open d shell is filled, which spin–orbit coupling, left out here, can change. In our tests on four salts of Fe with nearly degenerate d orbitals, the splittings were mostly 1.6 to 3 times too large.", "The remaining notes are on the crystal's structure and ground state.", "Without a U, r²SCAN can turn an insulating oxide or halide with moments into a metal.", "The magnetic orders were compared without spin–orbit coupling, which is strong on Os, and can change which is lowest.", "r²SCAN can give a metal moments that are too large, or that the real one lacks, and can choose the wrong order."], "values": {"sites": {"Os1": {"isomer_shift_mm_per_s": -0.24, "quadrupole_coupling_mm_per_s": -5.35, "Vzz_1e21_V_per_m2": -7.52, "asymmetry": 0.42, "Vzz_axis": "at 12° to its shortest bond (to O)", "contact_hyperfine_field_T": null}, "Os2": {"isomer_shift_mm_per_s": -0.67, "quadrupole_coupling_mm_per_s": -6.53, "Vzz_1e21_V_per_m2": -9.16, "asymmetry": 0.67, "Vzz_axis": "at 56° to its shortest bond (to O)", "contact_hyperfine_field_T": null}}, "mean_isomer_shift_mm_per_s": -0.46}, "structure": {"cell": {"a": 5.605, "b": 6.441, "c": 7.255, "alpha": 65.43, "beta": 70.27, "gamma": 75.56}, "sites": [["K", "2i", 0.1908, 0.2013, 0.3905], ["Os", "2i", 0.1846, 0.8586, 0.952], ["Os", "2i", 0.3669, 0.4127, 0.7368], ["O", "2i", 0.0141, 0.3898, 0.8741], ["O", "2i", 0.0996, 0.9796, 0.1749], ["O", "2i", 0.3034, 0.7181, 0.7377], ["O", "2i", 0.3006, 0.5424, 0.4629], ["O", "2i", 0.379, 0.1087, 0.7582], ["O", "2i", 0.4865, 0.6885, 0.0398]], "relaxed_in": "r²SCAN", "starting_structure": "a calculated one from the Materials Project"}, "ground_state": {"method": "r²SCAN", "program": "dft", "energy_above_hull_meV_per_atom": 0, "magnetic_order": "antiferromagnetic"}, "notes_on_the_results": {"notes": ["At Os1 the calculation gives a contact hyperfine field of size 24.1 T.", "At Os2 the calculation gives a contact hyperfine field of size 42.0 T.", "By Löwdin's projections in the DFT code, Os1's d orbitals hold 5.82 electrons, and dxy + dx²−y² − (dxz + dyz)/2 − dz² is −0.03, with z along the axis of Vzz; Os2's d orbitals hold 5.69 electrons, and dxy + dx²−y² − (dxz + dyz)/2 − dz² is −0.12, with z along the axis of Vzz. These counts move charge from anions to cations, so they compare only between sites with like neighbours, and to about 0.03 electron. A positive imbalance makes Vzz more positive, but uneven p orbitals, which aren't counted, often outweigh it.", "The remaining notes are on the crystal's structure and ground state.", "Spin–orbit coupling takes the ground state's largest spin moment from 0.39 to 0.19 μB."]}, "run_times": {"this_property": ["r²SCAN single point with electric field gradients (36 atoms, 240 k-points, spin-polarised): 61 s on 16 vCPUs (AMD EPYC).", "r²SCAN single point with electric field gradients on a coarser k-mesh as a check (36 atoms, 140 k-points, spin-polarised): 3.1 min on 16 vCPUs (Intel Xeon).", "r²SCAN single point (36 atoms, 240 k-points, spin-polarised): 7.0 min on 16 vCPUs (AMD EPYC).", "Together these used 3.0 vCPU-hours."]}}